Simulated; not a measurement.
{"formula": "CoSb", "space_group": "P6_3/mmc", "property": "magnetic moments under pressure", "method": {"name": "r²SCAN, from cells of slightly less and more volume with the shape and atoms relaxed, at 0 K", "program": "dft", "known_error": "In our tests of r²SCAN on three strongly magnetic metals, the net moment's fall with pressure was within 12% of the measured one in two of them, but three times too small in YFe₂, and in 29 crystals whose d ln m/d ln V was 1 or more, another meta-GGA found no magnetic order in half, and typically differed by a factor of two in the rest."}, "notes": ["The values leave out spin–orbit coupling.", "The remaining notes are on the crystal's structure and ground state.", "r²SCAN puts the magnetic metals Cr, Fe and Co too low in energy beside many of their compounds, so one that has been made can seem unstable, most of all where that element is among its competing phases.", "r²SCAN can give a metal moments that are too large, or that the real one lacks, and can choose the wrong order."], "caution": "The crystal's structure or ground state is in some doubt; see the notes after the results.", "structure": {"cell": {"a": 3.871, "c": 5.158}, "sites": [["Co", "2a", 0, 0, 0], ["Sb", "2c", "1/3", "2/3", 0.25]], "relaxed_in": "r²SCAN", "starting_structure": "a measured one from the Crystallography Open Database"}, "values": {"log_moment_slope_with_log_volume": 7.27, "hydrostatic_bulk_modulus_GPa": 112}, "ground_state": {"method": "r²SCAN", "program": "dft", "energy_above_hull_meV_per_atom": 68, "magnetic_order": "antiferromagnetic"}, "notes_on_the_results": {"notes": ["With 2% less and more volume (steps of 0.02 in ln V), and the shape and atoms relaxed, in the same magnetic order, the pressure changes by +2.38 and −2.10 GPa, which is a bulk modulus of 112 GPa. Each 1% of volume changes a by 0.37% and c by 0.27%.", "The integral of the spin density's size, which is 0.45 μB per atom, changes by −15.03% when squeezed and by +14.04% when stretched, so d ln m/d ln V is 7.27.", "The remaining notes are on the crystal's structure and ground state.", "In its magnetic order, a distortion strains the crystal by up to 0.3%, which is averaged out in the structure that is given."]}, "run_times": {"this_property": ["r²SCAN relaxation in a fixed cell, 6 runs (8 atoms, 630 k-points, spin-polarised): from 9 s (1 step) to 19 s (3 steps) on 16 vCPUs (AMD EPYC), summing to 92 s."]}}